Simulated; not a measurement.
{"formula": "Y2TeSe2", "space_group": "Immm", "property": "relaxed structure and formation energy", "method": {"name": "r²SCAN+rVV10", "program": "dft", "known_error": "On compounds with a large volume per atom in our tests, it missed measured formation enthalpies by 0.06 eV per atom and volumes by 1.7% on average. Its competing phases and elements may have used any of our builds. Put on one zero, their energies agreed within 0.13 meV per atom in nine of ten, but about one magnetic run in fifty ended in another state."}, "notes": ["A learned potential took the relaxation's first steps, and DFT finished it. No distortion of lower symmetry was looked for, except any that an order of spins or orbitals brings, so the crystal may be unstable against one.", "The values with spin–orbit coupling rest on a further run, with no atom moved. All the others leave it out.", "The hull is built from a list of measured and predicted phases of these elements, in the same method. Most of those were relaxed by a learned potential and then loosely by DFT, which in a few left the potential's cell as it was.", "In our tests the cohesive energies of 22 transition metals missed by 0.4 eV per atom on average, and a compound carries its elements' errors in proportion.", "The formation energy is relative to hcp Y (ferromagnetic in r²SCAN+rVV10, unlike the real metal; the moments lower that metal by about 40 meV per Y atom), trigonal Te and trigonal Se.", "Our list of phases has no other structure of this formula, so none was compared.", "The gap in r²SCAN+rVV10 is typically 20 to 30% too narrow, by our tests.", "With spin–orbit coupling a gap in r²SCAN+rVV10 is usually too narrow, so it needn't be nearer the real one than the gap without."], "structure": {"cell": {"a": 4.225, "b": 5.631, "c": 13.301}, "sites": [["Y", "4i", 0, 0, 0.1658], ["Te", "2b", 0, 0.5, 0.5], ["Se", "4j", 0.5, 0, 0.3096]], "relaxed_in": "r²SCAN+rVV10", "before_relaxation": {"source": "a calculated one, made by putting other elements into a structure from the Materials Project or the Crystallography Open Database and relaxing it with the learned potential PET-OMat", "space_group": "Immm", "cell": {"a": 4.229, "b": 5.67, "c": 13.509}, "sites": [["Y", "4i", 0, 0, 0.1654], ["Te", "2b", 0, 0.5, 0.5], ["Se", "4j", 0.5, 0, 0.3079]]}}, "values": {"formation_energy_eV_per_atom": -2.008, "energy_above_hull_meV_per_atom": 14, "cohesive_energy_eV_per_atom": 5.33, "band_gap_eV": 1.74, "gap_is_direct": false, "least_direct_gap_eV": 2.11, "density_g_per_cm3": 4.86, "volume_Å3_per_atom": 31.65, "magnetic_order": "none", "formation_energy_with_spin_orbit_eV_per_atom": -2.004, "band_gap_with_spin_orbit_eV": 1.59, "least_direct_gap_with_spin_orbit_eV": 2.05, "dimensions_of_bonding": 3, "is_polar": false, "nearest_neighbours_Å": {"Y–Se": 2.83, "Y–Te": 3.05}, "neighbours": {"Y": "4 Se (2 at 2.83 and 2 at 2.85 Å) and 2 Te at 3.05 Å [YSe₄Te₂ octahedron, angles 86 to 96°]", "Te": "4 Y at 3.05 Å", "Se": "4 Y (2 at 2.83 and 2 at 2.85 Å)"}, "lowest_mixture_of_other_formulas": [{"formula": "Y2Se3", "space_group": "Fddd", "share_of_atoms": 0.667, "formation_energy_eV_per_atom": -2.192, "structure_is_from": "the Materials Project"}, {"formula": "Y2Te3", "space_group": "Fddd", "share_of_atoms": 0.333, "formation_energy_eV_per_atom": -1.685, "structure_is_from": "the Materials Project"}], "energy_above_that_mixture_meV_per_atom": 14}, "notes_on_the_results": {"notes": ["Through its 2 Te and 4 Se, Y shares edges with 7 Y, and corners with 4 Y (Y–Se/Te–Y 167 to 180°).", "The relaxed crystal is itself among the listed phases, one built by analogy with a form of Y₂TeS₂.", "No moments survive from a start with parallel spins.", "The band gap is indirect, from the zone-boundary point k = (0, 0.5, 0.5) to the zone-boundary point k = (0, 0, 1). The least direct gap lies at the zone-boundary point k = (0, 0.5, 0.5). Here k is in the reciprocal axes of the conventional cell."]}, "run_times": {"relaxation_and_ground_state": ["The learned potential PET-MAD, first guess at the structure, which DFT may not use (5 atoms): 12 s on 4 vCPUs (Intel Xeon).", "r²SCAN+rVV10 single point, 3 runs (5 atoms): from 4 s (48 k-points) to 10 s (64 k-points, spin-polarised) on 4 vCPUs, summing to 21 s.", "r²SCAN+rVV10 relaxation (5 atoms, 64 k-points, 5 steps): 21 s on 4 vCPUs (Intel Xeon Platinum 8259CL).", "r²SCAN+rVV10 single point with band energies, 2 runs (5 atoms, 64 k-points): 7 s (bands at 9 k-points) and 8 s (bands at 78 k-points) on 4 vCPUs.", "r²SCAN+rVV10+SOC single point with band energies, 2 runs (5 atoms, 48 k-points): 10 s (bands at 9 k-points) and 10 s (with a search for the band edges over many further k-points) on 4 vCPUs.", "Together these used 5.9 vCPU-minutes."]}}